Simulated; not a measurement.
{"formula": "Y2CuB4O10", "space_group": "P2_1/c", "property": "lattice thermal conductivity", "of": {"temperature_K": 300}, "method": {"name": "the phonons' Boltzmann equation with three-phonon, four-phonon and isotope scattering but none by spins, and wave-like tunnelling between branches, on forces from r²SCAN", "program": "The DFT code, phono3py 4.13 and FourPhonon 1.3, with our own scripts for the force constants", "known_error": "In our test of r²SCAN near 300 K on 44 crystals that are bonded in three dimensions, it lay typically 13% above single crystals' measured values and 50% above polycrystals', and one in ten was off by a factor of 2. None of those was a metal or a magnet, or held hydrogen."}, "notes": ["The crystal is taken as perfectly ordered, and any mixing of its elements on one kind of site, as in a solid solution, would usually lower the conductivity, and greatly if their masses differ widely.", "The conductivity is a mean over directions, for the perfect lattice as it is at 0 K, whether or not that survives to this temperature.", "The force constants were fitted to the forces in 70 randomly displaced supercells, with Born charges found by perturbation theory with PBEsol+U, on the crystal as relaxed in that, with a U of 7 eV on Cu.", "The forces are those of the ferromagnetic state that was calculated, at 0 K. Heat that the spins carry is left out, and so is their scattering of phonons. That scattering would lower the lattice's part, above all where the spins are disordered. In our test at 300 K, MnF₂, MnO and MnTe, and NiO and Fe₂O₃ with a U, came out at 0.7 to 1.4 times their measured conductivities, but Cr₂O₃ at 3.4 times.", "The strongest bonds set the cubic forces' share, which says little of a loosely held atom.", "The carriers' medians are weighted by the heat that each mode carries, and that of the free path needn't be the product of the other two. These medians follow whichever modes still carry the heat, so more scattering can raise them.", "Branches are counted from the lowest at each wavevector.", "The phonons' mesh has 135 wavevectors, and a listed mode's share of the heat is that of all its equivalent wavevectors together. The modes nearest Γ also stand for the longer waves that the mesh misses, so their shares, and those of the lowest frequencies, depend on the mesh.", "Tunnelling between branches is in the conductivity, and is left out of the shares of the heat and of the medians.", "The heat capacity and the diffusivity too are the vibrations' alone.", "Wavevectors q are in the reciprocal axes of the conventional cell.", "The remaining notes are on the crystal's structure and ground state.", "r²SCAN can choose the wrong magnetic order, or give one to a crystal that really has none."], "caution": "Some of these results are doubtful; see the notes after them.", "structure": {"cell": {"a": 4.567, "b": 7.258, "c": 9.321, "beta": 90.58}, "sites": [["Y", "4e", 0.0035, 0.1042, 0.6659], ["Cu", "2a", 0, 0, 0], ["B", "4e", 0.4615, 0.7336, 0.082], ["B", "4e", 0.4711, 0.0987, 0.1603], ["O", "4e", 0.2155, 0.5894, 0.3365], ["O", "4e", 0.2315, 0.6125, 0.0432], ["O", "4e", 0.3224, 0.5864, 0.6374], ["O", "4e", 0.3432, 0.1675, 0.2982], ["O", "4e", 0.3563, 0.2203, 0.0447]], "relaxed_in": "r²SCAN", "starting_structure": "a guess, made by putting other elements into another crystal's structure, and relaxing or resizing it with learned potentials"}, "values": {"conductivity_W_per_m_K": 8.3, "conductivity_by_axis_W_per_m_K": null, "isotopically_pure_conductivity_W_per_m_K": 8.3, "conductivity_in_100_nm_grains_W_per_m_K": 5.2, "frequency_below_which_heat_is_carried_in_100_nm_grains_cm-1": {"50%": 104, "90%": 419}, "percent_of_heat_by_the_lowest_three_branches_in_100_nm_grains": 55, "lattice_thermal_diffusivity_mm2_per_s": 3.1, "isochoric_heat_capacity_MJ_per_m3_K": 2.7, "heat_carriers": {"median_free_path_nm": 54, "median_speed_km_per_s": 4.2, "median_lifetime_ps": 14, "percent_of_heat_capacity_that_carries_half_the_heat": 0.49}, "frequency_below_which_heat_is_carried_cm-1": {"50%": 74, "90%": 280}, "percent_of_heat_by_frequency_cm-1": {"0 to 50": 12, "50 to 100": 54, "100 to 150": 14, "150 to 200": 5, "200 to 250": 3, "250 to 300": 3, "300 to 350": 1, "350 to 400": 1, "400 to 450": 1, "450 to 500": 1, "over 500": 4}, "percent_of_heat_by_branch": {"1": 25, "2": 30, "3": 15, "4": 2, "5": 3, "6": 3, "7 to 102": 21}, "modes_that_carry_the_most_heat": [{"branch": 3, "at": "q = (1/9, 0, 0)", "equivalent_wavevectors": 2, "frequency_cm-1": 67, "speed_km_per_s": 8.0, "lifetime_ps": 30, "percent_of_heat": 6.8}, {"branch": 1, "at": "q = (1/9, 1/5, 0)", "equivalent_wavevectors": 4, "frequency_cm-1": 57, "speed_km_per_s": 4.3, "lifetime_ps": 39, "percent_of_heat": 5.4}, {"branch": 2, "at": "q = (0, 1/5, 0)", "equivalent_wavevectors": 2, "frequency_cm-1": 46, "speed_km_per_s": 4.7, "lifetime_ps": 55, "percent_of_heat": 5.3}, {"branch": 3, "at": "q = (0, 1/5, 0)", "equivalent_wavevectors": 2, "frequency_cm-1": 74, "speed_km_per_s": 7.2, "lifetime_ps": 22, "percent_of_heat": 4.9}, {"branch": 1, "at": "q = (0, 0, 1/3)", "equivalent_wavevectors": 2, "frequency_cm-1": 58, "speed_km_per_s": 4.5, "lifetime_ps": 33, "percent_of_heat": 4.2}, {"branch": 2, "at": "q = (1/9, 1/5, 0)", "equivalent_wavevectors": 4, "frequency_cm-1": 59, "speed_km_per_s": 4.5, "lifetime_ps": 24, "percent_of_heat": 3.5}, {"branch": 2, "at": "q = (1/9, 0, 0)", "equivalent_wavevectors": 2, "frequency_cm-1": 39, "speed_km_per_s": 4.7, "lifetime_ps": 34, "percent_of_heat": 2.7}, {"branch": 2, "at": "q = (0, 1/5, 1/3)", "equivalent_wavevectors": 4, "frequency_cm-1": 72, "speed_km_per_s": 4.3, "lifetime_ps": 14, "percent_of_heat": 2.4}], "heat_capacity_weighted_anharmonic_linewidth_percent_of_frequency": 1.2, "cubic_forces_at_classical_thermal_displacements_percent_of_harmonic": 11, "four_phonon_percent_of_heat_carrying_phonons_scattering": 4, "tunnelling_percent_of_conductivity": 7}, "ground_state": {"method": "r²SCAN", "program": "dft", "energy_above_hull_meV_per_atom": 3, "magnetic_order": "ferromagnetic", "kind_of_order_is_decided_in_this_method": false}, "notes_on_the_results": {"notes": ["The values by direction aren't settled, since the mesh of phonons is too coarse for them.", "The conductivity would be 3% higher without four-phonon scattering, and unchanged in the relaxation-time approximation.", "Our own correction for the longest sound waves, which phono3py's mesh samples poorly, gives 19% of the conductivity.", "The grains' walls are taken to scatter every phonon. The conductivity in grains includes 0.60 W/(m K) of tunnelling, which was calculated again with the walls' scattering added to the modes' widths.", "Tunnelling isn't calculated again for the mean values without four-phonon scattering and with one isotope of each element, but is held at 0.60 W/(m K).", "By the fitted force constants, the lowest optical mode at Γ is 112 cm⁻¹, with 53% of its kinetic energy on Y and 40% on Cu; and the lowest mode of the waves that double the cell, at q = (0, 0, 1/2), is 82 cm⁻¹, moving the atoms mostly along b, with 45% of its kinetic energy on Y, 25% on O and 24% on Cu. A mode can be low because its atoms are heavy, so these shares needn't show which atom is held most loosely.", "A separate calculation of its harmonic spectrum, by frozen waves, found no imaginary mode at its own wavevectors.", "The remaining notes are on the crystal's structure and ground state.", "The magnetic order is undecided, since the lowest states are too close to rank with confidence.", "Without a U, the gap in r²SCAN of a compound with moments on an open d shell can be several times too narrow."]}, "run_times": {"this_property": ["Drawing of randomly displaced supercells: 4 s on 4 vCPUs (AMD EPYC).", "r²SCAN single point, 74 runs (spin-polarised): from 21 s (102 atoms, 8 k-points) to 1.9 min (170 atoms, 12 k-points) on 16 vCPUs (AMD EPYC), summing to 58 min.", "PBEsol+U single point, 2 runs (34 atoms, 36 k-points, spin-polarised): 21 to 24 s each on 4 vCPUs (AMD EPYC).", "PBEsol+U single point (34 atoms, 120 k-points, spin-polarised): 19 s on 16 vCPUs (Intel Xeon).", "PBEsol+U search for the lowest filling of the orbitals (34 atoms, 8 k-points, spin-polarised, light settings): 30 s on 4 vCPUs (AMD EPYC).", "PBEsol+U relaxation (34 atoms, 36 k-points, spin-polarised, 6 steps): 15 s on 16 vCPUs (AMD EPYC).", "PBEsol+U single point with band energies, 2 runs (34 atoms, 120 k-points, spin-polarised): 25 s (bands at 41 k-points) and 34 s (bands at 89 k-points) on 16 vCPUs (AMD EPYC).", "PBEsol+U DFPT permittivity and Born charges with their ground state (34 atoms, 48 k-points, further k-points of its own for the field's response, spin-polarised): 95 s on 16 vCPUs (AMD EPYC).", "phono3py and FourPhonon, phonon Boltzmann transport with three-phonon scattering and randomly sampled four-phonon processes, after a fit of force constants to given forces (34 atoms, 135 three-phonon q-points): 15 min on 16 vCPUs (AMD EPYC).", "Together these used 20 vCPU-hours."]}}